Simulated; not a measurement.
{"formula": "Cu2CdSiS4", "space_group": "Pmn2_1", "property": "a calculation that gave no result", "of": "the paramagnet's gap, local moments and mass enhancement, from its d electrons' repulsion", "method": {"name": "DFT+DMFT, starting from the crystal as relaxed in r²SCAN", "program": "Quantum ESPRESSO 7.5", "settings": {"double_counting": "fixed", "kelvin": 600, "anion_u": true}, "in_general": "Dynamical mean-field theory solves open d shells' density–density repulsion by quantum Monte Carlo, without magnetic order, spin–orbit coupling or correlations between atoms. It starts from DFT, with a fixed U lowering anions' p levels. U is from linear response (±0.5 eV), and J 70% of the atom's. Gaps are mostly within 1 eV of measurement (Fe₂O₃'s is nearly doubled), γ within about threefold. Some Mott insulators stay metallic. Its bands are r²SCAN's, or PBEsol's if that loop fails, lets a d count run away or loses a high spin. In our tests its gaps on r²SCAN's and PBEsol's bands differed by up to about 0.8 eV, either way. On r²SCAN's its γ was lower in 9 of 10 metals, typically by 15%, and so further below measurement in 8. On r²SCAN's bands over a third of the high-spin oxides of Mn, Fe and Co didn't settle, and so got no values. On PBEsol's, the fluoride MnF₂'s gap is 2 to 4 eV too narrow. Quantum ESPRESSO gives the bands and U. TRIQS gives the orbitals and lattice sums, and w2dynamics the Monte Carlo, which TRIQS repeats. Our own scripts run the loop, fit the self-energy, and derive gaps, masses and γ."}, "notes": ["Its times may leave out other runs that it had begun."], "structure": {"cell": {"a": 7.611, "b": 6.44, "c": 6.239}, "sites": [["Cu", "4b", 0.2484, 0.1752, 0], ["Cd", "2a", 0, 0.3468, 0.4969], ["Si", "2a", 0, 0.6809, 0.9934], ["S", "2a", 0, 0.359, 0.9042], ["S", "2a", 0, 0.7086, 0.3361], ["S", "4b", 0.2238, 0.8405, 0.8653]], "relaxed_in": "r²SCAN", "starting_structure": "a calculated one from the Materials Project"}, "notes_on_the_results": {"notes": ["In PBEsol without spin, the d shell of Cu has under 0.25 states in the nearest 1.5 eV of the filled bands or of the empty ones. That is this method's cut-off, so it finds no open shell to correlate."]}, "run_times": {"this_calculation": ["Quantum ESPRESSO, PBEsol ground state with its orbital projections (16 atoms): 29 s on 16 vCPUs (Intel Xeon)."]}}